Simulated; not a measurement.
{"formula": "Si2Te", "space_group": "Cmcm", "property": "one free layer's structure and bands, and the energy to peel it off the crystal", "method": {"name": "r²SCAN+rVV10", "program": "dft", "known_error": "In our tests its exfoliation energies lay within the wide scatter of measurements for three crystals and 35% under the one measurement for a fourth, and of gapless layers only graphene has been compared, whose work function it put 0.3 eV too low."}, "notes": ["The layer's values leave out spin–orbit coupling.", "The shortest contact between the crystal's layers is Te–Te.", "The layer was relaxed with about 14 Å of vacuum between its images, keeping its symmetry, and wasn't tested for distortions or unstable vibrations. Its cell is converged to about 0.3% by its stress, with any steps made between relaxations in fixed cells.", "The space group and the ground state are the bulk crystal's, as are the sizes of the errors in the later notes, though their warnings about the method hold for the layer too."], "structure": {"free_layer": {"layer_group_in_its_standard_setting": "pmma", "cell": {"a": 3.817, "b": 3.975, "gamma": 90.0}, "columns": ["element", "x", "y", "height_Å"], "atoms": [["Si", 0.75, 0.5, -1.988], ["Si", 0.75, 0.0, -0.688], ["Si", 0.25, 0.0, 0.688], ["Si", 0.25, 0.5, 1.988], ["Te", 0.25, 0.5, -3.631], ["Te", 0.75, 0.5, 3.631]], "relaxed_in": "r²SCAN+rVV10"}, "bulk_crystal": {"cell": {"a": 3.975, "b": 20.417, "c": 3.83}, "sites": [["Si", "4c", 0, 0.0336, 0.25], ["Si", "4c", 0, 0.5973, 0.25], ["Te", "4c", 0, 0.322, 0.25]], "relaxed_in": "r²SCAN+rVV10", "starting_structure": "a calculated one from the Alexandria database"}}, "values": {"exfoliation_energy_meV_per_Å2": 20.0, "exfoliation_energy_meV_per_atom": 51, "layer_band_gap_eV": 0.0, "layer_work_function_eV": 4.15, "layer_magnetic_order": "none", "layer_thickness_between_outermost_nuclei_Å": 7.26, "layer_strain_when_freed_percent": {"least": -0.3, "greatest": 0.0}, "layer_spacing_in_the_crystal_Å": 10.21, "shortest_contact_between_layers_Å": 4.03}, "ground_state": {"method": "r²SCAN+rVV10", "program": "dft", "energy_above_hull_meV_per_atom": 54, "magnetic_order": "none"}, "notes_on_the_results": {"notes": ["The layer's bands touch or nearly do, so in this method any gap is under 0.05 eV."]}, "run_times": {"this_property": ["r²SCAN+rVV10 single point, 3 runs (6 atoms, 1,470 k-points): 7 to 10 s each on 16 vCPUs (AMD EPYC), summing to 25 s.", "r²SCAN+rVV10 single point, 2 runs (6 atoms, 210 k-points, cell with vacuum): 16 to 36 s each on 4 vCPUs (Intel Xeon).", "r²SCAN+rVV10 relaxation in a fixed cell, 4 runs (6 atoms, 210 k-points, cell with vacuum): from 11 s to 44 s (both of those: 3 steps) on 16 vCPUs (AMD EPYC), summing to 82 s.", "r²SCAN+rVV10 single point with band energies, 3 runs (6 atoms, 210 k-points, cell with vacuum): from 6 s (bands at 66 k-points) to 15 s (bands at 465 k-points) on 16 vCPUs (AMD EPYC), summing to 29 s.", "Together these used 40 vCPU-minutes."]}}